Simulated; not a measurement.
{"formula": "LaFeGe3", "space_group": "I4mm", "property": "Raman spectrum", "method": {"name": "harmonic modes at Γ, from force constants by displacements in r²SCAN", "program": "The DFT code, with our own scripts for the modes and their symmetries", "known_error": "In our tests on 8 metals, half of 23 measured Raman lines were met within 2.1%, but three were 13 to 15% off."}, "notes": ["Only a few kinds of bond are examined in naming a mode's motion, so it may also stretch others.", "The lines' areas aren't calculated.", "Scattering by magnons is left out.", "The k-points can move a metal's low modes far: in our tests a denser mesh raised one by half in one metal, and made a large imaginary one real in another.", "The remaining notes are on the crystal's structure and ground state.", "r²SCAN puts the magnetic metals Cr, Fe and Co too low in energy beside many of their compounds, so one that has been made can seem unstable, most of all where that element is among its competing phases.", "r²SCAN can give a metal moments that are too large, or that the real one lacks, and can choose the wrong order."], "caution": "Some of these results are doubtful; see the notes after them.", "values": {"lines_allowed_by_symmetry": 8, "strongest_line_cm-1": null, "strongest_line_percent_of_area": null, "strongest_line_efficiency_1e-9_per_cm_per_sr": null, "total_efficiency_1e-9_per_cm_per_sr": null, "lines": [{"frequency_cm-1": 100, "symmetry": "E", "kinetic_energy_and_motion": "Ge 63%, La 34%"}, {"frequency_cm-1": 120, "symmetry": "A1", "kinetic_energy_and_motion": "La 56%, Ge 31%"}, {"frequency_cm-1": 136, "symmetry": "E", "kinetic_energy_and_motion": "Ge 64%, Fe 28%"}, {"frequency_cm-1": 137, "symmetry": "B1", "kinetic_energy_and_motion": "Ge 100%"}, {"frequency_cm-1": 154, "symmetry": "E", "kinetic_energy_and_motion": "Ge 77%, La 23%"}, {"frequency_cm-1": 182, "symmetry": "A1", "kinetic_energy_and_motion": "Ge 89%"}, {"frequency_cm-1": 282, "symmetry": "E", "kinetic_energy_and_motion": "Fe 57%, Ge 43%; stretches Fe–Ge"}, {"frequency_cm-1": 287, "symmetry": "A1", "kinetic_energy_and_motion": "Fe 73%, Ge 27%; stretches Fe–Ge"}], "optical_modes_by_where_symmetry_allows_them": {"Raman": "B1", "Raman and infrared": "3A1 + 4E"}}, "structure": {"cell": {"a": 4.404, "c": 9.913}, "sites": [["La", "2a", 0, 0, 0], ["Fe", "2a", 0, 0, 0.33], ["Ge", "2a", 0, 0, 0.5633], ["Ge", "4b", 0, 0.5, 0.2404]], "relaxed_in": "r²SCAN", "starting_structure": "a measured one from the Crystallography Open Database"}, "ground_state": {"method": "r²SCAN", "program": "dft", "energy_above_hull_meV_per_atom": 32, "magnetic_order": "ferromagnetic"}, "notes_on_the_results": {"notes": ["In r²SCAN the crystal has no gap, so any laser would be in resonance.", "A separate calculation of its harmonic spectrum, by frozen waves, found no imaginary mode at its own wavevectors."]}, "run_times": {"this_property": ["r²SCAN finite-difference Γ-point phonons with their ground state (5 atoms, 972 k-points, spin-polarised): 3.5 min on 16 vCPUs (AMD EPYC)."]}}